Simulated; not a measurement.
{"formula": "NH4BePO4", "space_group": "Pna2_1", "property": "spin–orbit splittings at the band edges", "method": {"name": "r²SCAN with spin–orbit coupling", "program": "dft", "known_error": "In our tests on 11 semiconductors with no atom heavier than tellurium, r²SCAN's split-off energies were typically 5% under the measured ones (in Carrier and Wei, arXiv:cond-mat/0403409), while its gaps are usually too narrow, and its spin splittings have had only one test against measurement (Sakano et al., arXiv:1205.3005)."}, "notes": ["The bands, and so the gap, were made self-consistent with spin–orbit coupling, with no atom moved.", "The remaining notes are on the crystal's structure and ground state.", "The gap in r²SCAN is typically 20 to 30% too narrow, by our tests."], "structure": {"cell": {"a": 8.721, "b": 8.588, "c": 4.936}, "sites": [["N", "4a", 0.0039, 0.1946, 0], ["H", "4a", 0.0068, 0.2938, 0.1146], ["H", "4a", 0.01, 0.2251, 0.8001], ["H", "4a", 0.0976, 0.8627, 0.5436], ["H", "4a", 0.0993, 0.1295, 0.0539], ["Be", "4a", 0.1748, 0.4072, 0.4858], ["P", "4a", 0.1841, 0.5855, 0.9862], ["O", "4a", 0.0104, 0.6076, 0.9929], ["O", "4a", 0.2328, 0.455, 0.1833], ["O", "4a", 0.2357, 0.5383, 0.6986], ["O", "4a", 0.2385, 0.2373, 0.5673]], "relaxed_in": "r²SCAN", "starting_structure": "a calculated one from the Materials Project"}, "values": {"r²SCAN_gap_without_the_coupling_eV": 5.9, "r²SCAN_gap_with_the_coupling_eV": 5.9, "valence_top_at": "Γ", "conduction_bottom_at": "Γ", "valence_spin_splitting_meV": 0, "valence_spin_splitting_coefficient_α_eV_Å": "under 0.05", "conduction_spin_splitting_meV": 0, "conduction_spin_splitting_coefficient_α_eV_Å": "under 0.05"}, "ground_state": {"method": "r²SCAN", "program": "dft", "energy_above_hull_meV_per_atom": 0, "magnetic_order": "none"}, "notes_on_the_results": {"notes": ["Without the coupling, neither edge is a threefold level that lies clear of the other bands, so no split-off energy is given.", "Spins at the valence edge: the band's two branches lie within 1 meV of each other. Near Γ they have no splitting that is linear in k, or one with a coefficient under 0.05 eV Å. The fit gives about 0.009, which is too small to be resolved here.", "Spins at the conduction edge: the band's two branches lie within 1 meV of each other. Near Γ they have no splitting that is linear in k, or one with a coefficient under 0.05 eV Å."]}, "run_times": {"this_property": ["r²SCAN+SOC single point with band energies (44 atoms, 24 k-points, with a search for the band edges over many further k-points): 2.0 min on 16 vCPUs (AMD EPYC)."]}}